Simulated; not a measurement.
{"formula": "Rb2AgInCl6", "space_group": "Fm-3m", "property": "spin–orbit splittings at the band edges", "method": {"name": "r²SCAN with spin–orbit coupling", "program": "dft", "known_error": "In our tests on 11 semiconductors with no atom heavier than tellurium, r²SCAN's split-off energies were typically 5% under the measured ones (in Carrier and Wei, arXiv:cond-mat/0403409), while its gaps are usually too narrow, and its spin splittings have had only one test against measurement (Sakano et al., arXiv:1205.3005)."}, "notes": ["The bands, and so the gap, were made self-consistent with spin–orbit coupling, with no atom moved.", "The crystal has an inversion, which with time reversal keeps every level twofold, so no band's spins are split.", "The remaining notes are on the crystal's structure and ground state.", "r²SCAN+rVV10 puts Cu's and Ag's filled d levels too high, so such a compound's gap is typically 1 to 2 eV too narrow, and can close."], "values": {"r²SCAN_gap_without_the_coupling_eV": 1.53, "r²SCAN_gap_with_the_coupling_eV": 1.51, "valence_top_at": "Γ", "conduction_bottom_at": "Γ", "valence_spin_splitting_meV": 0, "valence_spin_splitting_coefficient_α_eV_Å": 0, "conduction_spin_splitting_meV": 0, "conduction_spin_splitting_coefficient_α_eV_Å": 0}, "structure": {"cell": {"a": 10.332}, "sites": [["Rb", "8c", 0.25, 0.25, 0.25], ["Ag", "4a", 0, 0, 0], ["In", "4b", 0.5, 0.5, 0.5], ["Cl", "24e", 0.2567, 0, 0]], "relaxed_in": "r²SCAN+rVV10", "starting_structure": "a calculated one from the Materials Project"}, "ground_state": {"method": "r²SCAN+rVV10", "program": "dft", "energy_above_hull_meV_per_atom": 1, "magnetic_order": "none"}, "notes_on_the_results": {"notes": ["Without the coupling, neither edge is a threefold level that lies clear of the other bands, so no split-off energy is given."]}, "run_times": {"this_property": ["r²SCAN single point, 2 runs (10 atoms): 7 s (4×4×4 k-mesh) and 11 s (5×5×5 k-mesh) on 4 vCPUs.", "r²SCAN single point with band energies, 2 runs (10 atoms, 4×4×4 k-mesh): 7 s (bands at 2 k-points) and 11 s (bands at 20 k-points) on 4 vCPUs (Intel Xeon).", "r²SCAN+SOC single point with band energies (10 atoms, 4×4×4 k-mesh, with a search for the band edges over many further k-points): 7 s on 16 vCPUs (AMD EPYC).", "Together these used 4.3 vCPU-minutes."]}}